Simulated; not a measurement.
{"conductor": "Ru (hcp)", "boundary": "(10-12)[1-210] symmetric tilt boundary", "disorientation_deg": 85, "guest": "Ta", "series": ["The resistance that guests add to the (10-12)[1-210] symmetric tilt boundary of Ru (hcp)", "The resistance that Ta adds to conductors' grain boundaries"], "method": "Landauer transmission at zero bias between two semi-infinite perfect crystals, from plane-wave PAW DFT in our DFT code, in r²SCAN, PBEsol and LAK (the meta-GGA of Lebeda, Aschebrock and Kümmel), all on one structure. The junction's potential comes from a slab of 62 atoms, with about 15 Å or more of each crystal, k-points that span 38 Å or more, a Gaussian smearing of 0.1 eV and no search for lower electronic states. Each crystal's potential comes from a bulk run of its own. The plane waves fade out smoothly around 450 eV in r²SCAN, 360 eV in PBEsol and 570 eV in LAK. The conductance per area, G, is averaged over the electrons' energies at 300 K, with the atoms at rest, and is summed over 1,492 inequivalent k-points in r²SCAN, which the program refined. With G₁ and G₂ the perfect crystals' ballistic conductances, the specific resistance is 1/G − (1/G₁ + 1/G₂)/2, a formula that takes the arriving electrons' directions to be randomised. 1 fΩ m² is 10⁻¹⁵ Ω m². Those sizes and methods are of the cell with 5.84 guests per nm². The clean boundary has the same cutoffs, in its own repeat.", "structure_found_by": "The clean boundary is flat, ordered and at 0 K. 2,447 trials on interatomic potentials, ranked by the learned potential PET-MAD, proposed its forms. r²SCAN relaxed the best in a periodic bicrystal, whose boundaries are about 13 Å apart, and this is the lowest that ended soundly, or the simplest that ties with it. It was then set between two perfect crystals at r²SCAN's lattice, which were held at the offset of that bicrystal's grains, and r²SCAN relaxed the 19 Å between them again, in a slab with about 7 Å or more of each. At 1.46 guests per nm², a learned potential proposed the guest's sites, r²SCAN relaxed 6 of them, and the lowest sound one was taken. Each denser cell starts from that site in a smaller repeat, with no new search, so it needn't be the lowest form at its coverage, and whether it would form wasn't calculated. Every cell was relaxed as a bicrystal with guests at one of its two boundaries, whose grains could part and slide, and then between perfect crystals as the clean one was. The guests are an ordered array, and not a random one. The dilute guest had no moment over 0.1 μB, so no cell has spin.", "tests": "On 15 ordered grain boundaries in 11 conductors, 25 Å of each crystal in the slab changed the resistance by at most 0.5%. Relaxing a region about 10 Å thicker around each of those boundaries changed its resistance by at most 2%. As a second code, SIESTA with TBtrans repeated 200 of our smaller ordered boundaries in PBEsol, on the same structures and by the same formula. Of those, 95 had a guest, and 183 were drawn at random. It gave no result on 2 more. Our DFT code's whole resistance differed from SIESTA's by a median 1.3%, and by at most 20%. In seven null tests, in which the guest was the host's own atom in a shaken supercell, the resistance came within 1.5% of the clean boundary's, and our margin for a real change is twice that. Without the refined run, what the guests add in the main method moved by a median 0.2% of the clean boundary's resistance, and by at most 3%, in 51 cells of 19 cases. A null test at copper's coherent twin was then 3.6% off, so without that run the margin is 7% at a boundary that reflects under a tenth.", "lab_check": "We found no usable measurement of what a known amount of an impurity adds to a boundary's resistance. On elemental metals' clean boundaries this method missed its lab check, as in earlier studies, since real polycrystals resisted up to several times as much.", "the_dilute_site": {"about": "In r²SCAN, PBEsol and RPBE, on r²SCAN's structures, scaled to each method's lattice, at a fixed length and at 0 K. A negative energy favours the boundary over the guest's lowest site in the bulk. In 20 tests, twice the area moved such an energy by about 0.04 eV on average (3 to 6% of the mean size), and by 0.2 eV at most. The lab check above isn't of these energies.", "sort": "in place of Ru", "distance_from_the_boundary's_plane_A": 0.0, "segregation_energy_eV": {"r²SCAN": -0.51, "PBEsol": -0.56, "RPBE": -0.48}}, "by_coverage": [{"guests_per_nm2": 1.46, "guests'_spacing_along_their_rows_and_between_those_A": [8.3, 8.2], "doubts": ["Some of these results are doubtful; see the notes after them."], "results": {"r²SCAN": {"specific_resistance_fOhm_m2": 0.55, "conductance_per_fOhm_m2": 0.8898, "perfect_crystal's_ballistic_conductance_per_fOhm_m2": 1.74, "percent_of_channels_reflected": 49.0, "program's_estimate_of_the_k_sum's_error_in_the_conductance_percent": 0.8}, "PBEsol": {"specific_resistance_fOhm_m2": 0.55, "conductance_per_fOhm_m2": 0.8876, "perfect_crystal's_ballistic_conductance_per_fOhm_m2": 1.73, "percent_of_channels_reflected": 48.8, "program's_estimate_of_the_k_sum's_error_in_the_conductance_percent": 0.9}, "LAK": {"specific_resistance_fOhm_m2": 0.556, "conductance_per_fOhm_m2": 0.887, "perfect_crystal's_ballistic_conductance_per_fOhm_m2": 1.75, "percent_of_channels_reflected": 49.3, "program's_estimate_of_the_k_sum's_error_in_the_conductance_percent": 0.9}}, "clean_boundary's_specific_resistance_fOhm_m2": {"r²SCAN": 0.544, "PBEsol": 0.544, "LAK": 0.55}, "added_resistance_fOhm_m2": {"r²SCAN": 0.006, "PBEsol": 0.006, "LAK": 0.006}, "added_as_percent_of_the_clean": {"r²SCAN": 1, "PBEsol": 1, "LAK": 1}, "agreement": "The change is within our margin of 3% in every method.", "in_r²SCAN": {"guest's_neighbours_within_1.25_times_its_shortest_bonds_A": {"Ru": [2.6, 2.69, 2.69, 2.75, 2.75, 2.75, 2.75, 2.93, 2.93, 2.93, 2.93, 2.95, 2.95]}, "widening_over_the_clean_boundary_A": 0.03, "grains'_slide_from_the_start_A": 0.0, "largest_change_in_a_distance_under_3.5_A_from_the_start_A": 0.01, "guest's_Bader_charge_e": 1.41}, "notes_on_the_results": {"doubts": ["In r²SCAN and PBEsol and LAK this cell or the clean one lacks the second, refined self-consistent run, so their difference is less sure.", "In the transmission's longer slab r²SCAN leaves a force of 0.13 eV/Å on a relaxed atom."]}}, {"guests_per_nm2": 2.92, "guests'_spacing_along_their_rows_and_between_those_A": [5.4, 6.3], "doubts": ["Some of these results are doubtful; see the notes after them."], "results": {"r²SCAN": {"specific_resistance_fOhm_m2": 0.539, "conductance_per_fOhm_m2": 0.8974, "perfect_crystal's_ballistic_conductance_per_fOhm_m2": 1.74, "percent_of_channels_reflected": 48.4, "program's_estimate_of_the_k_sum's_error_in_the_conductance_percent": 0.9}, "PBEsol": {"specific_resistance_fOhm_m2": 0.539, "conductance_per_fOhm_m2": 0.8948, "perfect_crystal's_ballistic_conductance_per_fOhm_m2": 1.73, "percent_of_channels_reflected": 48.3, "program's_estimate_of_the_k_sum's_error_in_the_conductance_percent": 0.9}, "LAK": {"specific_resistance_fOhm_m2": 0.544, "conductance_per_fOhm_m2": 0.8952, "perfect_crystal's_ballistic_conductance_per_fOhm_m2": 1.74, "percent_of_channels_reflected": 48.7, "program's_estimate_of_the_k_sum's_error_in_the_conductance_percent": 0.9}}, "clean_boundary's_specific_resistance_fOhm_m2": {"r²SCAN": 0.544, "PBEsol": 0.544, "LAK": 0.55}, "added_resistance_fOhm_m2": {"r²SCAN": -0.005, "PBEsol": -0.005, "LAK": -0.006}, "added_as_percent_of_the_clean": {"r²SCAN": -1, "PBEsol": -1, "LAK": -1}, "agreement": "The change is within our margin of 3% in every method.", "in_r²SCAN": {"guest's_neighbours_within_1.25_times_its_shortest_bonds_A": {"Ru": [2.59, 2.7, 2.71, 2.74, 2.74, 2.74, 2.74, 2.93, 2.94, 2.94, 2.94, 2.96, 2.97]}, "widening_over_the_clean_boundary_A": 0.06, "grains'_slide_from_the_start_A": 0.0, "largest_change_in_a_distance_under_3.5_A_from_the_start_A": 0.06, "guest's_Bader_charge_e": 1.41}, "notes_on_the_results": {"doubts": ["In r²SCAN and PBEsol and LAK this cell or the clean one lacks the second, refined self-consistent run, so their difference is less sure.", "In the transmission's longer slab r²SCAN leaves a force of 0.13 eV/Å on a relaxed atom."]}}, {"guests_per_nm2": 5.84, "guests'_spacing_along_their_rows_and_between_those_A": [2.7, 6.3], "doubts": ["Some of these results are doubtful; see the notes after them."], "results": {"r²SCAN": {"specific_resistance_fOhm_m2": 0.618, "conductance_per_fOhm_m2": 0.8387, "perfect_crystal's_ballistic_conductance_per_fOhm_m2": 1.74, "percent_of_channels_reflected": 51.8, "program's_estimate_of_the_k_sum's_error_in_the_conductance_percent": 0.7}, "PBEsol": {"specific_resistance_fOhm_m2": 0.616, "conductance_per_fOhm_m2": 0.8374, "perfect_crystal's_ballistic_conductance_per_fOhm_m2": 1.73, "percent_of_channels_reflected": 51.6, "program's_estimate_of_the_k_sum's_error_in_the_conductance_percent": 0.7}, "LAK": {"specific_resistance_fOhm_m2": 0.631, "conductance_per_fOhm_m2": 0.8312, "perfect_crystal's_ballistic_conductance_per_fOhm_m2": 1.75, "percent_of_channels_reflected": 52.4, "program's_estimate_of_the_k_sum's_error_in_the_conductance_percent": 0.7}}, "clean_boundary's_specific_resistance_fOhm_m2": {"r²SCAN": 0.544, "PBEsol": 0.544, "LAK": 0.55}, "added_resistance_fOhm_m2": {"r²SCAN": 0.074, "PBEsol": 0.072, "LAK": 0.081}, "added_as_percent_of_the_clean": {"r²SCAN": 14, "PBEsol": 13, "LAK": 15}, "agreement": "All 3 methods with a value have it raise the resistance, by 13% to 15%.", "in_r²SCAN": {"guest's_neighbours_within_1.25_times_its_shortest_bonds_A": {"Ru": [2.59, 2.81, 2.81, 2.81, 2.81, 2.92, 2.92, 2.92, 2.92, 2.99, 2.99], "Ta": [2.7, 2.7]}, "widening_over_the_clean_boundary_A": 0.14, "grains'_slide_from_the_start_A": 0.01, "largest_change_in_a_distance_under_3.5_A_from_the_start_A": 0.08, "guest's_Bader_charge_e": 1.1}, "notes_on_the_results": {"doubts": ["In r²SCAN and PBEsol and LAK this cell or the clean one lacks the second, refined self-consistent run, so their difference is less sure.", "In the transmission's longer slab r²SCAN leaves a force of 0.12 eV/Å on a relaxed atom."]}}], "the_boundary": {"about": "In r²SCAN, for the clean boundary in the periodic bicrystal. A bond joins atoms within 3.24 Å. An atom is disturbed if its neighbours lie, as a root mean square, over a tenth of the shortest bond from their places in either grain.", "lattice_constants_A": [2.704, 2.704, 4.262], "energy_J_m2": 0.97, "excess_volume_A3_per_A2": 0.09, "repeat's_area_A2": 17.1, "the_boundary's_plane_is": "a mirror", "disturbed_atoms_per_nm2": 11.7, "net_bonds_missing_per_nm2": 0.0, "shortest_distances_A": {"bicrystal": {"Ru–Ru": 2.53}, "bulk": {"Ru–Ru": 2.64}}}, "structure_at_5.84_guests_per_nm2": {"guest's_place_among_the_atoms_between_counted_from_0": 11, "repeat_in_the_plane_A": [[2.7041, 0.0, 0.0], [0.0, 6.3328, 0.0]], "lower_crystal": {"fills_the_heights_below_A": 3.201, "vectors_A": [[-2.7041, 0.0, 0.0], [0.0, -6.3328, 0.0], [1.352, 1.732, 1.5762]], "atoms_A": [["Ru", 0.0, 4.463, 6.091], ["Ru", 1.352, 3.606, 8.193]]}, "atoms_between_A": [["Ru", 0.0, 4.747, 3.463], ["Ru", 1.352, 2.742, 4.518], ["Ru", 1.352, 0.157, 5.028], ["Ru", 0.0, 4.464, 6.086], ["Ru", 0.0, 1.871, 6.632], ["Ru", 1.352, 6.206, 7.663], ["Ru", 1.352, 3.608, 8.18], ["Ru", 0.0, 1.594, 9.244], ["Ru", 0.0, 5.354, 9.787], ["Ru", 1.352, 3.373, 10.779], ["Ru", 1.352, 0.713, 11.325], ["Ta", 0.0, 5.043, 12.762], ["Ru", 0.0, 2.452, 12.763], ["Ru", 1.352, 0.712, 14.199], ["Ru", 1.352, 3.373, 14.746], ["Ru", 0.0, 5.354, 15.738], ["Ru", 0.0, 1.593, 16.28], ["Ru", 1.352, 3.608, 17.345], ["Ru", 1.352, 6.206, 17.862], ["Ru", 0.0, 1.87, 18.892], ["Ru", 0.0, 4.464, 19.439], ["Ru", 1.352, 0.157, 20.497], ["Ru", 1.352, 2.742, 21.007], ["Ru", 0.0, 4.746, 22.061]], "upper_crystal": {"fills_the_heights_above_A": 22.323, "vectors_A": [[2.7041, 0.0, 0.0], [0.0, 6.3328, 0.0], [-1.352, -1.732, 1.5762]], "atoms_A": [["Ru", 1.352, 3.606, 17.332], ["Ru", 0.0, 4.463, 19.434]]}}, "run_times": ["r²SCAN relaxation between two leads, in our DFT code, 2 runs (42 atoms): 48 to 85 s each on 16 vCPUs (AMD EPYC).", "r²SCAN relaxation of a bicrystal and its third vector, in our DFT code (128 atoms): 132 s on 32 vCPUs (AMD EPYC).", "r²SCAN relaxation of a bicrystal and its third vector, in our DFT code (128 atoms): 11 s on one H200.", "r²SCAN relaxation between two leads, in our DFT code (168 atoms): 21 s on one H100.", "r²SCAN transmission in our DFT code, 2 runs (124 to 248 atoms): 130 to 393 s each on one H100.", "PBEsol transmission in our DFT code, 2 runs (124 to 248 atoms): 106 to 315 s each on one H100.", "LAK transmission in our DFT code, 2 runs (124 to 248 atoms): 138 to 384 s each on one H100.", "r²SCAN transmission in our DFT code, 2 runs (62 atoms): 333 to 1,412 s each on 16 vCPUs (AMD EPYC).", "PBEsol transmission in our DFT code, 2 runs (62 atoms): 295 to 2,429 s each on 16 vCPUs (AMD EPYC, Intel Xeon).", "LAK transmission in our DFT code, 2 runs (62 atoms): 379 to 3,119 s each on 16 vCPUs (AMD EPYC, Intel Xeon).", "r²SCAN relaxation of a bicrystal and its third vector, in our DFT code, 4 runs (32 to 64 atoms): 30 to 91 s each on 16 vCPUs (AMD EPYC).", "r²SCAN relaxation between two leads, in our DFT code (84 atoms): 96 s on 32 vCPUs (AMD EPYC)."]}